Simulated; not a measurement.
{"formula": "Sr2YSbO6", "space_group": "P2_1/c", "property": "infrared spectrum", "method": {"name": "r²SCAN, from the harmonic vibrations at Γ and the Born charges", "program": "dft", "known_error": "In our tests of r²SCAN on 200 measured infrared and Raman lines of 41 crystals, half of the frequencies were within 1.6% and nine in ten within 7%, soft ones worst, but no intensity was compared with a measurement."}, "notes": ["By symmetry, the optical modes are 12Ag + 12Bg, seen in Raman spectra alone; and 17Au + 16Bu, seen in infrared spectra alone.", "The lines are at their harmonic, transverse frequencies. Stability away from Γ wasn't calculated. Intensities are areas, averaged over directions and for a mole of the formula as it's written. A relative one has the largest as 100, and is null where symmetry forbids the line. Brackets give the direction of the field that is absorbed. Only the main shares of the kinetic energy are given. A line with no motion named may still stretch bonds.", "The values leave out spin–orbit coupling.", "The remaining notes are on the crystal's structure and ground state.", "The gap in r²SCAN is typically 20 to 30% too narrow, by our tests."], "caution": "Some of these results are doubtful; see the notes after them.", "values": {"infrared_active_lines": 33, "strongest_line_cm-1": 355, "its_intensity_km_per_mol": 894, "total_intensity_km_per_mol": 7838, "highest_polar_longitudinal_frequency_cm-1": 719, "lines": [{"frequency_cm-1": 94, "symmetry": "Au (∥ b)", "relative_intensity": 0, "raman_active": false, "kinetic_energy": "Sr 67%"}, {"frequency_cm-1": 98, "symmetry": "Ag", "relative_intensity": null, "raman_active": true, "kinetic_energy": "Sr 77%, O 23%"}, {"frequency_cm-1": 102, "symmetry": "Bu (⊥ b)", "relative_intensity": 2, "raman_active": false, "kinetic_energy": "Sr 77%, Y 19%"}, {"frequency_cm-1": 109, "symmetry": "Au (∥ b)", "relative_intensity": 6, "raman_active": false, "kinetic_energy": "Sr 76%"}, {"frequency_cm-1": 112, "symmetry": "Ag", "relative_intensity": null, "raman_active": true, "kinetic_energy": "Sr 58%, O 42%"}, {"frequency_cm-1": 114, "symmetry": "Bg", "relative_intensity": null, "raman_active": true, "kinetic_energy": "Sr 92%"}, {"frequency_cm-1": 116, "symmetry": "Bu (⊥ b)", "relative_intensity": 13, "raman_active": false, "kinetic_energy": "Sb 40%, O 33%, Sr 16%"}, {"frequency_cm-1": 127, "symmetry": "Ag", "relative_intensity": null, "raman_active": true, "kinetic_energy": "Sr 93%"}, {"frequency_cm-1": 128, "symmetry": "Au (∥ b)", "relative_intensity": 2, "raman_active": false, "kinetic_energy": "Sr 33%, Sb 31%, Y 18%"}, {"frequency_cm-1": 137, "symmetry": "Bg", "relative_intensity": null, "raman_active": true, "kinetic_energy": "Sr 87%"}, {"frequency_cm-1": 140, "symmetry": "Bu (⊥ b)", "relative_intensity": 23, "raman_active": false, "kinetic_energy": "Sr 49%, Sb 24%"}, {"frequency_cm-1": 142, "symmetry": "Bg", "relative_intensity": null, "raman_active": true, "kinetic_energy": "O 88%"}, {"frequency_cm-1": 144, "symmetry": "Au (∥ b)", "relative_intensity": 25, "raman_active": false, "kinetic_energy": "Sr 56%, Sb 22%, O 17%"}, {"frequency_cm-1": 151, "symmetry": "Bg", "relative_intensity": null, "raman_active": true, "kinetic_energy": "O 72%, Sr 28%"}, {"frequency_cm-1": 152, "symmetry": "Bu (⊥ b)", "relative_intensity": 26, "raman_active": false, "kinetic_energy": "Sr 59%, O 18%, Sb 16%"}, {"frequency_cm-1": 154, "symmetry": "Bg", "relative_intensity": null, "raman_active": true, "kinetic_energy": "Sr 68%, O 32%"}, {"frequency_cm-1": 158, "symmetry": "Au (∥ b)", "relative_intensity": 2, "raman_active": false, "kinetic_energy": "Sb 47%, Y 39%"}, {"frequency_cm-1": 171, "symmetry": "Ag", "relative_intensity": null, "raman_active": true, "kinetic_energy": "Sr 61%, O 39%"}, {"frequency_cm-1": 203, "symmetry": "Au (∥ b)", "relative_intensity": 7, "raman_active": false, "kinetic_energy": "Y 49%, O 30%, Sb 19%"}, {"frequency_cm-1": 214, "symmetry": "Ag", "relative_intensity": null, "raman_active": true, "kinetic_energy": "O 94%"}, {"frequency_cm-1": 219, "symmetry": "Bu (⊥ b)", "relative_intensity": 8, "raman_active": false, "kinetic_energy": "Y 43%, O 38%"}, {"frequency_cm-1": 231, "symmetry": "Bu (⊥ b)", "relative_intensity": 60, "raman_active": false, "kinetic_energy": "Y 64%, O 29%"}, {"frequency_cm-1": 232, "symmetry": "Au (∥ b)", "relative_intensity": 24, "raman_active": false, "kinetic_energy": "O 51%, Y 42%"}, {"frequency_cm-1": 232, "symmetry": "Bu (⊥ b)", "relative_intensity": 53, "raman_active": false, "kinetic_energy": "Y 66%, O 26%"}, {"frequency_cm-1": 235, "symmetry": "Au (∥ b)", "relative_intensity": 21, "raman_active": false, "kinetic_energy": "Y 51%, O 42%"}, {"frequency_cm-1": 246, "symmetry": "Ag", "relative_intensity": null, "raman_active": true, "kinetic_energy": "O 96%"}, {"frequency_cm-1": 255, "symmetry": "Au (∥ b)", "relative_intensity": 0, "raman_active": false, "kinetic_energy": "O 77%"}, {"frequency_cm-1": 260, "symmetry": "Au (∥ b)", "relative_intensity": 5, "raman_active": false, "kinetic_energy": "O 65%"}, {"frequency_cm-1": 261, "symmetry": "Bg", "relative_intensity": null, "raman_active": true, "kinetic_energy": "O 90%"}, {"frequency_cm-1": 275, "symmetry": "Bu (⊥ b)", "relative_intensity": 3, "raman_active": false, "kinetic_energy": "O 78%"}, {"frequency_cm-1": 278, "symmetry": "Bu (⊥ b)", "relative_intensity": 6, "raman_active": false, "kinetic_energy": "O 79%"}, {"frequency_cm-1": 306, "symmetry": "Au (∥ b)", "relative_intensity": 28, "raman_active": false, "kinetic_energy": "O 89%"}, {"frequency_cm-1": 328, "symmetry": "Bu (⊥ b)", "relative_intensity": 2, "raman_active": false, "kinetic_energy": "O 80%"}, {"frequency_cm-1": 334, "symmetry": "Au (∥ b)", "relative_intensity": 60, "raman_active": false, "kinetic_energy": "Sb 46%, O 45%"}, {"frequency_cm-1": 338, "symmetry": "Ag", "relative_intensity": null, "raman_active": true, "kinetic_energy": "O 99%"}, {"frequency_cm-1": 346, "symmetry": "Bu (⊥ b)", "relative_intensity": 82, "raman_active": false, "kinetic_energy": "O 58%, Sb 35%"}, {"frequency_cm-1": 355, "symmetry": "Bu (⊥ b)", "relative_intensity": 100, "raman_active": false, "kinetic_energy": "O 62%, Sb 33%"}, {"frequency_cm-1": 366, "symmetry": "Bg", "relative_intensity": null, "raman_active": true, "kinetic_energy": "O 99%"}, {"frequency_cm-1": 378, "symmetry": "Bu (⊥ b)", "relative_intensity": 3, "raman_active": false, "kinetic_energy": "O 60%, Sb 27%"}, {"frequency_cm-1": 392, "symmetry": "Au (∥ b)", "relative_intensity": 0, "raman_active": false, "kinetic_energy": "O 65%, Sb 25%"}, {"frequency_cm-1": 394, "symmetry": "Bg", "relative_intensity": null, "raman_active": true, "kinetic_energy": "O 99%"}, {"frequency_cm-1": 404, "symmetry": "Ag", "relative_intensity": null, "raman_active": true, "kinetic_energy": "O 100%"}, {"frequency_cm-1": 409, "symmetry": "Ag", "relative_intensity": null, "raman_active": true, "kinetic_energy": "O 100%"}, {"frequency_cm-1": 437, "symmetry": "Bg", "relative_intensity": null, "raman_active": true, "kinetic_energy": "O 100%"}, {"frequency_cm-1": 463, "symmetry": "Au (∥ b)", "relative_intensity": 2, "raman_active": false, "kinetic_energy": "O 76%, Sb 15%"}, {"frequency_cm-1": 560, "symmetry": "Ag", "relative_intensity": null, "raman_active": true, "kinetic_energy": "O 100%", "motion": "stretches Sb–O"}, {"frequency_cm-1": 563, "symmetry": "Bg", "relative_intensity": null, "raman_active": true, "kinetic_energy": "O 100%", "motion": "stretches Sb–O"}, {"frequency_cm-1": 564, "symmetry": "Ag", "relative_intensity": null, "raman_active": true, "kinetic_energy": "O 100%", "motion": "stretches Sb–O"}, {"frequency_cm-1": 598, "symmetry": "Bu (⊥ b)", "relative_intensity": 10, "raman_active": false, "kinetic_energy": "O 94%", "motion": "stretches Sb–O"}, {"frequency_cm-1": 599, "symmetry": "Au (∥ b)", "relative_intensity": 15, "raman_active": false, "kinetic_energy": "O 93%", "motion": "stretches Sb–O"}, {"frequency_cm-1": 602, "symmetry": "Au (∥ b)", "relative_intensity": 83, "raman_active": false, "kinetic_energy": "O 94%", "motion": "stretches Sb–O"}, {"frequency_cm-1": 608, "symmetry": "Bu (⊥ b)", "relative_intensity": 98, "raman_active": false, "kinetic_energy": "O 94%", "motion": "stretches Sb–O"}, {"frequency_cm-1": 611, "symmetry": "Au (∥ b)", "relative_intensity": 12, "raman_active": false, "kinetic_energy": "O 94%", "motion": "stretches Sb–O"}, {"frequency_cm-1": 615, "symmetry": "Bu (⊥ b)", "relative_intensity": 94, "raman_active": false, "kinetic_energy": "O 94%", "motion": "stretches Sb–O"}, {"frequency_cm-1": 695, "symmetry": "Bg", "relative_intensity": null, "raman_active": true, "kinetic_energy": "O 99%", "motion": "stretches Sb–O"}, {"frequency_cm-1": 729, "symmetry": "Bg", "relative_intensity": null, "raman_active": true, "kinetic_energy": "O 100%", "motion": "stretches Sb–O"}, {"frequency_cm-1": 743, "symmetry": "Ag", "relative_intensity": null, "raman_active": true, "kinetic_energy": "O 100%", "motion": "stretches Sb–O"}]}, "structure": {"cell": {"a": 5.814, "b": 5.865, "c": 10.07, "beta": 125.03}, "sites": [["Sr", "4e", 0.2583, 0.0328, 0.7505], ["Y", "2a", 0, 0, 0], ["Sb", "2d", 0.5, 0, 0.5], ["O", "4e", 0.1893, 0.0201, 0.2651], ["O", "4e", 0.2683, 0.7008, 0.039], ["O", "4e", 0.3438, 0.228, 0.0414]], "relaxed_in": "r²SCAN", "starting_structure": "a calculated one from the Materials Project"}, "ground_state": {"method": "r²SCAN", "program": "dft", "energy_above_hull_meV_per_atom": 0, "magnetic_order": "none"}, "notes_on_the_results": {"notes": ["The second strongest line, at 608 cm⁻¹, is 98% as strong as the strongest, so a small error could make them change places.", "The Born charges, as means over directions and each element's atoms, are 2.47 for Sr, 4.08 for Y, 4.83 for Sb and −2.31 for O.", "The remaining notes are on the crystal's structure and ground state.", "Learned potentials relaxed some other structures of this formula and put them higher, and DFT didn't calculate them, so one may still be lower."]}, "run_times": {"this_property": ["r²SCAN DFPT Γ-point phonons, permittivity and Born charges with their ground state (20 atoms, 36 k-points, further k-points of its own for the field's response): 40 s on 16 vCPUs (AMD EPYC)."]}}